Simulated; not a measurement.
{"formula": "La5Zn2Sn5", "space_group": "C2/m", "property": "Bader charges", "method": {"name": "r²SCAN, with Bader's analysis of the density", "program": "our DFT code", "known_error": "In our tests on over 100 crystals, our DFT code's and VASP's mean charges of an element differed by 0.01 e in the median, and by about 0.3 e at most, in perchlorates, where our DFT code's match a calculation with all the electrons."}, "notes": ["Sites are numbered by element in the order of the structure's list, and are given only where an element's atoms differ by 0.05 e or more.", "A Bader charge is not an oxidation state: in a salt it's usually smaller, and in an alloy it also counts how the atoms share the space.", "Our own script averages the atoms' charges, and gives any maximum of the density on a bond between two like atoms of a non-metal or metalloid to those atoms.", "Electrons between the atoms, as in an electride, count as an atom's unless the density has a maximum there.", "The values leave out spin–orbit coupling."], "values": {"mean_charges_e": {"La": 1.38, "Zn": -0.41, "Sn": -1.22}, "charges_of_unlike_sites_e": {"La1": 1.44, "La2": 1.36, "La3": 1.38, "Sn1": -1.0, "Sn2": -1.14, "Sn3": -1.41}, "mean_basin_volumes_Å3": {"La": 25.5, "Zn": 20.8, "Sn": 36.6}}, "structure": {"cell": {"a": 16.416, "b": 4.532, "c": 12.61, "beta": 131.34}, "sites": [["La", "2a", 0, 0, 0], ["La", "4i", 0.1012, 0, 0.4141], ["La", "4i", 0.1909, 0, 0.8154], ["Zn", "4i", 0.36, 0, 0.7493], ["Sn", "2d", 0, 0.5, 0.5], ["Sn", "4i", 0.2521, 0, 0.3244], ["Sn", "4i", 0.4326, 0, 0.1328]], "relaxed_in": "r²SCAN", "starting_structure": "a calculated one from the Alexandria database"}, "ground_state": {"method": "r²SCAN", "program": "our DFT code", "energy_above_hull_meV_per_atom": 67, "magnetic_order": "none"}, "run_times": {"this_property": ["Our DFT code, r²SCAN single point with Bader charges (12 atoms, 300 k-points): 26 s on 16 vCPUs (AMD EPYC)."]}}